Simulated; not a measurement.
{"formula": "LiZnAsS4", "space_group": "I-4", "property": "effective masses", "method": {"name": "r²SCAN without spin–orbit coupling or phonons, as the bare bands' conductivity masses, averaged over each edge's carriers at 300 K", "program": "The DFT code and BoltzTraP2 26.3.1", "known_error": "In our tests against HSE06 with spin–orbit coupling, r²SCAN's mean masses were 8% off for the electrons of 12 semiconductors and 13% off for the holes of nine, which were mostly too light."}, "notes": ["A carrier's mass is the harmonic mean over directions.", "The distance to the next band is the least at one k-point, among the states within 0.1 eV of the edge.", "Coordinates of k are in the reciprocal axes of the conventional cell.", "The remaining notes are on the crystal's structure and ground state.", "The gap in r²SCAN is typically 20 to 30% too narrow, by our tests."], "values": {"electron_mass_mₑ": 1.2, "electron_masses_by_direction_mₑ": {"in the ab plane": 1.4, "along c": 0.95}, "electron_density_of_states_mass_mₑ": 1.2, "effective_density_of_conduction_states_at_300_K_per_cm3": 3.2e+19, "conduction_bottom_at": "zone-boundary point k = (0, 0, 1)", "distance_to_the_next_conduction_band_eV": 1.7, "hole_mass_mₑ": 1.3, "hole_masses_by_direction_mₑ": {"in the ab plane": 1.3, "along c": 1.6}, "hole_density_of_states_mass_mₑ": 2.0, "effective_density_of_valence_states_at_300_K_per_cm3": 7.1e+19, "valence_top_at": "zone-boundary point k = (0.5, 0.5, 0)", "distance_to_the_next_valence_band_eV": 0.4}, "structure": {"cell": {"a": 5.812, "c": 9.252}, "sites": [["Li", "2a", 0, 0, 0], ["Zn", "2b", 0, 0, 0.5], ["As", "2c", 0, 0.5, 0.25], ["S", "8g", 0.2201, 0.2641, 0.3698]], "relaxed_in": "r²SCAN", "starting_structure": "a calculated one from the Alexandria database"}, "ground_state": {"method": "r²SCAN", "program": "dft", "energy_above_hull_meV_per_atom": 41, "magnetic_order": "none"}, "run_times": {"this_property": ["r²SCAN single point with band energies (7 atoms, 4×4×4 k-mesh, bands at 48 k-points): 11 s on 4 vCPUs (Intel Xeon).", "r²SCAN single point with band energies, 4 runs (7 atoms, 4×4×4 k-mesh): from 7 s (bands at 289 k-points) to 11 s (bands at 320 k-points) on 16 vCPUs, summing to 36 s.", "BoltzTraP2, band interpolation and Boltzmann transport (7 atoms, 4 bands, 555 irreducible k-points): 10 s on 4 vCPUs (Intel Xeon).", "Together these used 11 vCPU-minutes."]}}